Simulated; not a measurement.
{"formula": "C12H8MnN2O4", "space_group": "C2/c", "property": "lattice thermal conductivity", "of": {"temperature_K": 600}, "method": {"name": "the phonons' Boltzmann equation with three-phonon, four-phonon and isotope scattering but none by spins, and wave-like tunnelling between branches, on forces from r²SCAN+rVV10", "program": "The DFT code, phono3py 4.13 and FourPhonon 1.3, with our own scripts for the force constants", "known_error": "In our tests near 300 K, some in PBEsol, crystals that were too anharmonic for this method or had imaginary modes came out at 0.3 to 4 times the measured value."}, "notes": ["The forces are those of the antiferromagnetic state that was calculated, at 0 K. Heat that the spins carry is left out, and so is their scattering of phonons. That scattering would lower the lattice's part, above all where the spins are disordered. In our test at 300 K, MnF₂, MnO and MnTe, and NiO and Fe₂O₃ with a U, came out at 0.7 to 1.4 times their measured conductivities, but Cr₂O₃ at 3.4 times.", "An element's sites are numbered in the order in which the structure lists them.", "Wavevectors q are in the reciprocal axes of the conventional cell.", "The remaining notes are on the crystal's structure and ground state.", "Without a U, the gap in r²SCAN+rVV10 of a compound with moments on an open d shell can be several times too narrow.", "r²SCAN+rVV10 can choose the wrong magnetic order, or give one to a crystal that really has none."], "caution": "Some of these results are doubtful; see the notes after them.", "structure": {"cell": {"a": 15.105, "b": 8.691, "c": 8.784, "beta": 115.67}, "sites": [["N", "8f", 0.0934, 0.2261, 0.1619], ["H", "8f", 0.0167, 0.1784, 0.5729], ["H", "8f", 0.0914, 0.0392, 0.8253], ["H", "8f", 0.2123, 0.2617, 0.3883], ["H", "8f", 0.2286, 0.4857, 0.9783], ["Mn", "4e", 0, 0.3836, 0.25], ["C", "8f", 0.0607, 0.1643, 0.0073], ["C", "8f", 0.1217, 0.0875, 0.9514], ["C", "8f", 0.1391, 0.3864, 0.6531], ["C", "8f", 0.1891, 0.2103, 0.2653], ["C", "8f", 0.2205, 0.0725, 0.0592], ["C", "8f", 0.2447, 0.3669, 0.7784], ["O", "8f", 0.0803, 0.4358, 0.7074], ["O", "8f", 0.1173, 0.3488, 0.5019]], "relaxed_in": "r²SCAN+rVV10", "starting_structure": "a measured one from the Crystallography Open Database"}, "values": {"conductivity_W_per_m_K": null}, "ground_state": {"method": "r²SCAN+rVV10", "program": "dft", "energy_above_hull_meV_per_atom": 212, "magnetic_order": "antiferromagnetic"}, "notes_on_the_results": {"notes": ["The conductivity isn't settled, since the calculation gives its phonons a mean width of 38.5% of their frequencies, counting none as over 100%, which is too wide for the method, whose limit is 8%. That width may be the method's error, since the crystal has stiff bonds, with phonons up to 3251 cm⁻¹, and where such bonds swing, as in a molecular ion, this method can overstate four-phonon scattering. Without four-phonon scattering, whose calculated rates are unsure once they are so high, the mean width would be 6.6%. The fitted force constants give no imaginary phonon.", "The solution itself came to 2.08 W/(m K), as a mean over directions. That and the figures below may be far off, and count as no values. In our tests, crystals that were too anharmonic mostly came out at 0.4 to 0.9 times their measured conductivities, but CuI at 4 times. The force constants were fitted to the forces in 70 randomly displaced supercells, with Born charges found by perturbation theory with PBEsol+U, on the crystal as relaxed in that, with a U of 3.9 eV on Mn.", "By direction, the solution came to 2.42 W/(m K) along a, 0.83 along b and 2.68 along c, and its principal values are 0.83, 2.31 and 3.10. The lowest lies along b.", "The heat capacity is 2.82 MJ/(m³ K). In displacements as large as classical thermal motion's, the cubic forces are 17% of the harmonic ones. The strongest bonds set that figure, which says little of a loosely held atom. Over all the modes, most of which carry little heat, the phonons' widths are on average 38.5% of their frequencies, and would be 6.6% without four-phonon scattering. Four-phonon collisions make 66% of the scattering of those that carry the heat.", "Half of the heat is carried by phonons below 77 cm⁻¹, and nine tenths below 548, in a spectrum that reaches 3251 and whose widest gap runs from 1660 to 3178. Half is carried by free paths of over 0.18 nm, in modes that hold 2.3% of the heat capacity. Half is carried by phonons that are faster than 1.6 km/s, and half by those that live longer than 0.15 ps. These medians follow whichever modes still carry the heat, so more scattering can raise them. Those figures are of the mean over directions. In the worst one, half of the heat is carried by modes that hold 1.1% of the heat capacity, and the carriers' velocities have a median component that way of 0.86 km/s, and their lifetimes a median of 0.15 ps. In the best, those are 2.0%, 0.96 km/s and 0.14 ps.", "By frequency, in steps of 200 cm⁻¹ from zero, the shares of the heat are 79, 8, 5, 2, 1 and 0%, with 5% above 1200. By branch, counted from the lowest at each wavevector, the first 6 carry 19, 7, 6, 2, 5 and 8%, and the other 156 together 52%.", "These are the 8 modes with the largest shares of the heat on this mesh of 90 wavevectors, each with its number of equivalent wavevectors, its frequency, speed and lifetime, and their joint share: branch 1 at q = (1/3, 0, 0), ×2, 20 cm⁻¹, 2.8 km/s, 1.3 ps, 8.0%; branch 5 at q = (1/3, 0, 0), ×2, 58 cm⁻¹, 5.5 km/s, 0.14 ps, 3.3%; branch 6 at q = (1/3, 1/5, 0), ×4, 64 cm⁻¹, 3.6 km/s, 0.17 ps, 3.1%; branch 2 at q = (1/3, 0, 0), ×2, 27 cm⁻¹, 2.6 km/s, 0.49 ps, 2.6%; branch 3 at q = (2/3, 2/5, −1/3), ×4, 50 cm⁻¹, 2.2 km/s, 0.34 ps, 2.0%; branch 3 at q = (0, 1/5, 0), ×2, 24 cm⁻¹, 3.1 km/s, 0.23 ps, 1.6%; branch 1 at q = (1/3, 1/5, 0), ×4, 20 cm⁻¹, 2.1 km/s, 0.25 ps, 1.5%; branch 2 at q = (1/3, 1/5, 0), ×4, 33 cm⁻¹, 2.9 km/s, 0.13 ps, 1.5%. The modes nearest Γ also stand for the longer waves that the mesh misses, so their shares, and those of the lowest frequencies, depend on the mesh. The four-phonon rates are sampled at random, so the lifetime and share of a mode that is scattered mostly that way can be far off.", "It would be 8% higher without four-phonon scattering, the same with one isotope of each element, and the same by relaxation times. Tunnelling between modes gives 98% of it, or 2.0 W/(m K), which is left out of the shares of the heat above. In grains of 100 nm, whose walls scatter every phonon, it is 2.08 W/(m K), or 100% as much. That includes 2.0 W/(m K) of tunnelling, which was calculated again with the walls' scattering added to the modes' widths. Of the heat in those grains, tunnelling aside, half is carried below 79 cm⁻¹ and nine tenths below 549, and the lowest three branches carry 32%. With tunnelling, the conductivity within such a grain is 2.42 W/(m K) along a, 0.83 along b and 2.68 along c. Tunnelling isn't calculated again for the mean values without four-phonon scattering and with one isotope of each element, but is held at 2.0 W/(m K).", "By the fitted force constants, the lowest optical mode at Γ is 40 cm⁻¹, with 77% of its kinetic energy on C (36% on C2 and 25% on C5) and 17% on H; and the lowest mode of the waves that double the cell, at q = (1/2, 1/2, 1/2), is 21 cm⁻¹, with 38% of its kinetic energy on C, 24% on O (15% on O2), 24% on Mn and 10% on N. Under 40 cm⁻¹ the fit can be off by tens of cm⁻¹, and can hide a weak instability. A mode can be low because its atoms are heavy, so these shares needn't show which atom is held most loosely.", "At 600 K its phonons are strongly damped. Heat then also shifts their frequencies, which is left out, and can change the value by a third or more. The widths and the four-phonon share may be too high, and the conductivity too low, since the crystal has stiff bonds, with phonons up to 3251 cm⁻¹, and where such bonds swing, as in a molecular ion, this method can overstate four-phonon scattering. Hydrogen's zero-point motion is large, and its effect on the force constants is left out. In our test, r²SCAN gave LiH 1.5 times its measured conductivity, and NaH 3 times a pressed pellet's.", "In its harmonic spectrum, by frozen waves, a mode at Γ or on the zone's boundary is too soft, beside the calculation's noise, to be sure of its frequency or that it's real.", "The remaining notes are on the crystal's structure and ground state.", "Its volume ends 7% smaller and its cell's b ends 7% shorter than in the measured structure from which it began."]}, "run_times": {"this_property": ["Drawing of randomly displaced supercells: 17 s on 4 vCPUs (AMD EPYC).", "r²SCAN+rVV10 single point, 74 runs (spin-polarised): from 16 s (162 atoms, 4 k-points) to 2.7 min (270 atoms, 6 k-points) on 16 vCPUs, summing to 58 min.", "PBEsol+U single point, 2 runs (54 atoms, spin-polarised): 15 s (3×3×3 k-mesh) and 37 s (60 k-points) on 16 vCPUs (AMD EPYC).", "PBEsol+U relaxation, 2 runs (54 atoms, spin-polarised): 19 s (18 k-points, 2 steps) and 59 s (3×3×3 k-mesh, 13 steps) on 16 vCPUs (AMD EPYC).", "PBEsol+U single point with band energies, 3 runs (54 atoms, 60 k-points, spin-polarised): from 46 s (bands at 17 k-points) to 1.7 min (bands at 69 k-points) on 16 vCPUs (AMD EPYC), summing to 3.7 min.", "PBEsol+U DFPT permittivity and Born charges with their ground state (54 atoms, 24 k-points, further k-points of its own for the field's response, spin-polarised): 83 s on 16 vCPUs (AMD EPYC).", "phono3py and FourPhonon, phonon Boltzmann transport with three-phonon scattering and randomly sampled four-phonon processes, after a fit of force constants to given forces (54 atoms, 90 three-phonon q-points): 28 min on 16 vCPUs (Intel Xeon).", "Together these used 25 vCPU-hours."]}}